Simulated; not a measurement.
{"formula": "Pb4Ga4GeS12", "space_group": "P-42_1c", "property": "relaxed structure and ground state", "method": {"name": "optB86b-vdW", "program": "VASP 6.6.1", "in_general": "The crystal is relaxed with density functional theory in VASP, a plane-wave PAW code, using optB86b-vdW, a nonlocal van der Waals functional, with spin. DFT starts from a learned potential's guess (PET-MAD or PET-OMat) where that lies near the starting structure, and from the starting structure too where the guess goes far. A few collinear magnetic orders are tried wherever a moment survives, and the relaxation keeps the starting symmetry unless such an order lowers it. All this is at 0 K, for perfectly ordered crystals, without zero-point energy, spin–orbit coupling or a Hubbard U. VASP gives the energies, forces and stresses, and our own optimiser moves the atoms and the cell, with the stress corrected for the finite cutoff.", "caveats": ["Spin–orbit coupling, which is left out, may narrow this gap. In our tests on 186 insulators with lead, pooled over methods from PBE and r²SCAN to hybrids and G₀W₀, it took 0.3 eV off the gap in the median, and up to 1.4."]}, "structure": {"cell": {"a": 12.75, "c": 6.077}, "sites": [["Pb", "8e", 0.0093, 0.3166, 0.4182], ["Ga", "8e", 0.1483, 0.7657, 0.9536], ["Ge", "2a", 0, 0, 0], ["S", "8e", 0.0174, 0.6415, 0.9544], ["S", "8e", 0.0909, 0.0962, 0.2427], ["S", "8e", 0.1886, 0.7978, 0.3154]], "relaxed_in": "optB86b-vdW", "starting_structure": "a measured one from the Crystallography Open Database", "before_relaxation": {"space_group": "P-42_1c", "cell": {"a": 12.673, "c": 6.128}, "sites": [["Pb", "8e", 0.0106, 0.3139, 0.4118], ["Ga", "8e", 0.1482, 0.7645, 0.9509], ["Ge", "2a", 0, 0, 0], ["S", "8e", 0.0176, 0.6401, 0.9641], ["S", "8e", 0.0933, 0.0957, 0.2388], ["S", "8e", 0.1912, 0.797, 0.3044]]}}, "values": {"volume_Å3_per_atom": 23.52, "density_g_per_cm3": 5.26, "formation_energy_eV_per_atom": -0.642, "band_gap_eV": 2.17, "least_direct_gap_eV": 2.27, "magnetic_order": "none"}, "measured": ["Measured at an unlisted temperature: a = 12.673 Å and c = 6.128 Å (Chen et al., Inorganic Chemistry, 2013; COD 4335589). The relaxed volume is 0.4% larger. In the measured cell, the relaxed fractional coordinates put every atom within 0.08 Å of its measured place."], "notes_on_the_results": {"notes": ["Relaxed Pb₄Ga₄GeS₁₂: space group P-42_1c, 42 atoms in the primitive cell, 23.52 Å³ per atom, 5.26 g/cm³", "Neighbours: Pb has 7 S at 2.87 to 3.37 Å [1 more S at 3.79 Å]. Ga has 4 S (1 at 2.28, 1 at 2.29 and 2 at 2.30 Å) [GaS₄ tetrahedron, angles 104 to 115°]. Ge has 4 S at 2.24 Å [GeS₄ tetrahedron, angles 98 to 116°]. S1 has 1 Ga at 2.30 Å and 4 Pb at 2.87 to 3.32 Å. S2 has 1 Ge at 2.24 Å, 1 Ga at 2.28 Å (Ge–S–Ga 103°) and 1 Pb at 3.18 Å. S3 has 2 Ga at 2.29 and 2.30 Å (107° apart) and 2 Pb at 2.98 and 3.37 Å. The shortest Pb–Ga distance is 3.54 Å, Ga–Ge 3.55 Å and Ga–Ga 3.70 Å.", "Formation energy: −0.642 eV per atom, from fcc Pb (space group Fm-3m), α-Ga (space group Cmce), Ge (space group Fd-3m) and orthorhombic S₈ (space group Fddd).", "Magnetism: no moments survive from a start with parallel spins.", "Band gap (optB86b-vdW): 2.17 eV, indirect, from M to A. The least direct gap is 2.27 eV, at A. Spin–orbit coupling, which is left out, may narrow this gap. In our tests on 186 insulators with lead, pooled over methods from PBE and r²SCAN to hybrids and G₀W₀, it took 0.3 eV off the gap in the median, and up to 1.4."]}, "run_times": {"this_calculation": ["The learned potential PET-MAD, first guess at the structure, which DFT may not use (42 atoms): 26 s on 4 vCPUs (AMD EPYC).", "VASP, optB86b-vdW single point, 2 runs (42 atoms): 4.4 min (4 k-points, spin-polarised, light settings) and 7.8 min (24 k-points) on 32 vCPUs (AMD EPYC).", "The learned potential PET-OMat, finite-difference Hessian to precondition DFT's relaxation (42 atoms): 13 s on 4 vCPUs (Intel Xeon).", "VASP, optB86b-vdW relaxation (42 atoms, 4 k-points, 4 steps): 9.3 min on 32 vCPUs (AMD EPYC).", "VASP, optB86b-vdW single point with band energies (42 atoms, 12 k-points, bands at 64 k-points): 35 min on 32 vCPUs (AMD EPYC).", "Together these used 30 vCPU-hours."]}}